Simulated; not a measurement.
{"formula": "BaSr3Ge2", "space_group": "Pmc2_1", "property": "Bader charges", "method": {"name": "r²SCAN, with Bader's analysis of the density", "program": "our DFT code", "known_error": "In our tests on over 100 crystals, our DFT code's and VASP's mean charges of an element differed by 0.01 e in the median, and by about 0.3 e at most, in perchlorates, where our DFT code's match a calculation with all the electrons."}, "notes": ["Sites are numbered by element in the order of the structure's list, and are given only where an element's atoms differ by 0.05 e or more.", "A Bader charge is not an oxidation state: in a salt it's usually smaller, and in an alloy it also counts how the atoms share the space.", "Our own script averages the atoms' charges, and gives any maximum of the density on a bond between two like atoms of a non-metal or metalloid to those atoms."], "caution": "The crystal's structure or ground state is in some doubt; see the notes after the results.", "values": {"mean_charges_e": {"Ba": 1.11, "Sr": 1.26, "Ge": -2.44}, "charges_of_unlike_sites_e": {"Ge1": -2.47, "Ge2": -2.41}, "mean_basin_volumes_Å3": {"Ba": 32.7, "Sr": 23.6, "Ge": 53.7}}, "structure": {"cell": {"a": 5.222, "b": 9.624, "c": 8.385}, "sites": [["Ba", "2a", 0, 0.076, 0], ["Sr", "2a", 0, 0.3323, 0.3714], ["Sr", "2b", 0.5, 0.1735, 0.6665], ["Sr", "2b", 0.5, 0.4254, 0.0426], ["Ge", "2a", 0, 0.3538, 0.7575], ["Ge", "2b", 0.5, 0.1523, 0.2777]], "relaxed_in": "r²SCAN", "starting_structure": "a calculated one from the Alexandria database"}, "ground_state": {"method": "r²SCAN", "program": "our DFT code", "energy_above_hull_meV_per_atom": 4, "magnetic_order": "none"}, "notes_on_the_results": {"notes": ["The remaining notes are on the crystal's structure and ground state.", "In r²SCAN, a gap as narrow as this crystal's is often half the real one, or less."]}, "run_times": {"this_property": ["Our DFT code, r²SCAN single point with Bader charges (12 atoms, 90 k-points): 51 s on 4 vCPUs (AMD EPYC)."]}}